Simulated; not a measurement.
{"formula": "Ca3MnN3", "space_group": "Cmcm", "property": "lattice thermal conductivity", "of": {"temperature_K": 300}, "method": {"name": "the phonons' Boltzmann equation with three-phonon, four-phonon and isotope scattering but none by spins, and wave-like tunnelling between branches, on forces from r²SCAN", "program": "The DFT code, phono3py 4.13 and FourPhonon 1.3, with our own scripts for the force constants", "known_error": "In our test of r²SCAN near 300 K on 44 crystals that are bonded in three dimensions, it lay typically 13% above single crystals' measured values and 50% above polycrystals', and one in ten was off by a factor of 2. None of those was a metal or a magnet, or held hydrogen."}, "notes": ["The crystal is taken as perfectly ordered, and any mixing of its elements on one kind of site, as in a solid solution, would usually lower the conductivity, and greatly if their masses differ widely.", "The conductivity is a mean over directions, for the perfect lattice as it is at 0 K, whether or not that survives to this temperature.", "The force constants were fitted to the forces in 100 randomly displaced supercells, with Born charges found by perturbation theory with PBEsol+U, on the crystal as relaxed in that, with a U of 3.9 eV on Mn.", "The forces are those of the antiferromagnetic state that was calculated, at 0 K. Heat that the spins carry is left out, and so is their scattering of phonons. That scattering would lower the lattice's part, above all where the spins are disordered. In our test at 300 K, MnF₂, MnO and MnTe, and NiO and Fe₂O₃ with a U, came out at 0.7 to 1.4 times their measured conductivities, but Cr₂O₃ at 3.4 times.", "The strongest bonds set the cubic forces' share, which says little of a loosely held atom.", "The carriers' medians are weighted by the heat that each mode carries, and that of the free path needn't be the product of the other two. These medians follow whichever modes still carry the heat, so more scattering can raise them.", "Branches are counted from the lowest at each wavevector.", "The phonons' mesh has 450 wavevectors, and a listed mode's share of the heat is that of all its equivalent wavevectors together. The modes nearest Γ also stand for the longer waves that the mesh misses, so their shares, and those of the lowest frequencies, depend on the mesh.", "Tunnelling between branches is in the conductivity, and is left out of the shares of the heat and of the medians.", "The grains' walls are taken to scatter every phonon. The values by axis within one grain have the bulk crystal's tunnelling.", "An element's sites are numbered in the order in which the structure lists them.", "The heat capacity and the diffusivity too are the vibrations' alone.", "Wavevectors q are in the reciprocal axes of the conventional cell. After ≡ comes the shortest equivalent one.", "The remaining notes are on the crystal's structure and ground state.", "r²SCAN can choose the wrong magnetic order, or give one to a crystal that really has none."], "caution": "The crystal's structure or ground state is in some doubt; see the notes after the results.", "structure": {"cell": {"a": 8.338, "b": 10.185, "c": 5.011}, "sites": [["Ca", "4c", 0, 0.1078, 0.25], ["Ca", "8g", 0.2124, 0.384, 0.25], ["Mn", "4c", 0, 0.6995, 0.25], ["N", "4c", 0, 0.8745, 0.25], ["N", "8g", 0.1921, 0.6255, 0.25]], "relaxed_in": "r²SCAN", "starting_structure": "a calculated one from the Materials Project"}, "values": {"conductivity_W_per_m_K": 7.6, "conductivity_by_axis_W_per_m_K": {"a": 6.3, "b": 7.4, "c": 9.1}, "isotopically_pure_conductivity_W_per_m_K": 7.7, "conductivity_in_100_nm_grains_W_per_m_K": 5.2, "conductivity_by_axis_within_one_100_nm_grain_W_per_m_K": {"a": 4.3, "b": 4.8, "c": 6.3}, "frequency_below_which_heat_is_carried_in_100_nm_grains_cm-1": {"50%": 116, "90%": 239}, "percent_of_heat_by_the_lowest_three_branches_in_100_nm_grains": 50, "lattice_thermal_diffusivity_mm2_per_s": 3.5, "isochoric_heat_capacity_MJ_per_m3_K": 2.2, "heat_carriers": {"median_free_path_nm": 26, "median_speed_km_per_s": 3.6, "median_lifetime_ps": 6.3, "percent_of_heat_capacity_that_carries_half_the_heat": 1.2}, "frequency_below_which_heat_is_carried_cm-1": {"50%": 85, "90%": 208}, "percent_of_heat_by_frequency_cm-1": {"0 to 50": 27, "50 to 100": 30, "100 to 150": 19, "150 to 200": 13, "200 to 250": 5, "250 to 300": 3, "over 300": 3}, "percent_of_heat_by_branch": {"1": 28, "2": 23, "3": 12, "4": 9, "5": 4, "6": 3, "7 to 42": 21}, "modes_that_carry_the_most_heat": [{"branch": 2, "at": "q = (0, 1/5, 0)", "equivalent_wavevectors": 2, "frequency_cm-1": 26, "speed_km_per_s": 4.0, "lifetime_ps": 140, "percent_of_heat": 4.0}, {"branch": 2, "at": "q = (0, 0, 1/9)", "equivalent_wavevectors": 2, "frequency_cm-1": 30, "speed_km_per_s": 3.9, "lifetime_ps": 100, "percent_of_heat": 3.5}, {"branch": 1, "at": "q = (1/5, 1/5, 0)", "equivalent_wavevectors": 4, "frequency_cm-1": 39, "speed_km_per_s": 3.7, "lifetime_ps": 61, "percent_of_heat": 3.3}, {"branch": 1, "at": "q = (1/5, 0, 0)", "equivalent_wavevectors": 2, "frequency_cm-1": 29, "speed_km_per_s": 3.5, "lifetime_ps": 100, "percent_of_heat": 3.2}, {"branch": 1, "at": "q = (0, 0, 1/9)", "equivalent_wavevectors": 2, "frequency_cm-1": 27, "speed_km_per_s": 3.6, "lifetime_ps": 98, "percent_of_heat": 2.9}, {"branch": 1, "at": "q = (0, 1/5, 1/9)", "equivalent_wavevectors": 4, "frequency_cm-1": 37, "speed_km_per_s": 3.7, "lifetime_ps": 41, "percent_of_heat": 2.1}, {"branch": 3, "at": "q = (0, 1/5, 1/9)", "equivalent_wavevectors": 4, "frequency_cm-1": 69, "speed_km_per_s": 6.8, "lifetime_ps": 12, "percent_of_heat": 2.0}, {"branch": 3, "at": "q = (1/5, 1/5, 1/9)", "equivalent_wavevectors": 8, "frequency_cm-1": 85, "speed_km_per_s": 6.2, "lifetime_ps": 7.1, "percent_of_heat": 1.8}], "heat_capacity_weighted_anharmonic_linewidth_percent_of_frequency": 1.5, "cubic_forces_at_classical_thermal_displacements_percent_of_harmonic": 16, "four_phonon_percent_of_heat_carrying_phonons_scattering": 8, "tunnelling_percent_of_conductivity": 4}, "ground_state": {"method": "r²SCAN", "program": "dft", "energy_above_hull_meV_per_atom": 0, "magnetic_order": "antiferromagnetic"}, "notes_on_the_results": {"notes": ["The conductivity would be 10% higher without four-phonon scattering, and unchanged in the relaxation-time approximation.", "Our own correction for the longest sound waves, which phono3py's mesh samples poorly, gives 14% of the conductivity.", "Tunnelling isn't calculated again for the mean values without four-phonon scattering, with one isotope of each element and in grains, but is held at 0.34 W/(m K).", "By the fitted force constants, the lowest optical mode at Γ is 80 cm⁻¹, with 83% of its kinetic energy on Ca (61% on Ca2 and 22% on Ca1) and 12% on N; and the lowest mode of the waves that double the cell, at the zone-boundary point q = (1, 0, 0) ≡ (0, 1, 0), is 71 cm⁻¹, moving the atoms mostly along a, with 45% of its kinetic energy on Ca (42% on Ca2), 29% on Mn and 27% on N (23% on N2).", "A separate calculation of its harmonic spectrum, by frozen waves, found no imaginary mode at its own wavevectors.", "The remaining notes are on the crystal's structure and ground state.", "Without a U, the gap in r²SCAN of a compound with moments on an open d shell can be several times too narrow."]}, "run_times": {"this_property": ["Drawing of randomly displaced supercells: 3 s on 4 vCPUs (Intel Xeon).", "r²SCAN single point, 104 runs (spin-polarised): from 35 s (42 atoms, 3×3×3 k-mesh) to 5.4 min (70 atoms, 72 k-points) on 16 vCPUs (AMD EPYC), summing to 2.4 h.", "PBEsol+U single point, 5 runs (14 atoms, spin-polarised): from 10 s (24 k-points, light settings) to 38 s (192 k-points) on 4 vCPUs (AMD EPYC), summing to 1.8 min.", "PBEsol+U relaxation (14 atoms, 90 k-points, spin-polarised, 5 steps): 15 s on 16 vCPUs (AMD EPYC).", "PBEsol+U search for the lowest filling of the orbitals (14 atoms, 3×3×3 k-mesh, spin-polarised, light settings): 10 s on 4 vCPUs (AMD EPYC).", "PBEsol+U single point with band energies (14 atoms, 192 k-points, bands at 122 k-points, spin-polarised): 30 s on 16 vCPUs (AMD EPYC).", "PBEsol+U single point with band energies (14 atoms, 192 k-points, bands at 22 k-points, spin-polarised): 43 s on 4 vCPUs (AMD EPYC).", "PBEsol+U DFPT permittivity and Born charges with their ground state (14 atoms, 192 k-points, 768-point k-mesh for the field's response in a reduced basis, 1,280-point k-mesh for the sum of the electric susceptibility, spin-polarised): 6.3 min on 16 vCPUs (AMD EPYC).", "phono3py and FourPhonon, phonon Boltzmann transport with three-phonon scattering and randomly sampled four-phonon processes, after a fit of force constants to given forces (14 atoms, 450 three-phonon q-points): 3.2 min on 16 vCPUs (Intel Xeon).", "Together these used 41 vCPU-hours."]}}